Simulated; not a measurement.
{"formula": "AgInP2Se6", "space_group": "P-31c", "property": "band gap", "method": {"name": "HSE06, without phonons or spin–orbit coupling, but for the values that name the coupling", "program": "dft", "known_error": "In our tests on 80 compounds of Cu or Ag, HSE06 missed the measured gap by 0.35 eV on average, and was usually too narrow."}, "notes": ["HSE06's band edges were sought on its k-mesh, at points where the ground state's bands lie at or near their edges, and where its own levels pointed to a narrower gap. So a place that symmetry doesn't fix is usually taken from those bands, and is only rough.", "Coordinates of k are in the reciprocal axes of the conventional cell."], "structure": {"cell": {"a": 6.492, "c": 13.416}, "sites": [["Ag", "2c", "1/3", "2/3", 0.25], ["In", "2a", 0, 0, 0.25], ["P", "4f", "1/3", "2/3", 0.6656], ["Se", "12i", 0.0159, 0.3373, 0.6183]], "relaxed_in": "r²SCAN+rVV10", "starting_structure": "a measured one from the Crystallography Open Database"}, "values": {"band_gap_eV": 1.45, "gap_type": "indirect", "valence_top_at": "near k = (0.65, −0.3, 0.14)", "conduction_bottom_at": "Γ", "least_direct_gap_eV": 1.58, "least_direct_gap_at": "Γ", "band_gap_with_spin_orbit_eV": 1.43}, "ground_state": {"method": "r²SCAN+rVV10", "program": "dft", "energy_above_hull_meV_per_atom": 0, "band_gap_eV": 0.92, "magnetic_order": "none"}, "notes_on_the_results": {"notes": ["The gap with spin–orbit coupling is HSE06's, less the 0.02 eV that the coupling takes from the gap in r²SCAN on this structure."]}, "run_times": {"this_property": ["HSE06 single point with band energies (20 atoms, 48 k-points, bands at 2 k-points): 50 s on 32 vCPUs (AMD EPYC).", "r²SCAN single point, 2 runs (20 atoms): 15 s (32 k-points) and 25 s (108 k-points) on 4 vCPUs (AMD EPYC).", "r²SCAN single point with band energies, 5 runs (20 atoms, 75 k-points): from 8 s (bands at 15 k-points) to 16 s (bands at 55 k-points) on 16 vCPUs (AMD EPYC), summing to 51 s.", "r²SCAN+SOC single point with band energies (20 atoms, 48 k-points, with a search for the band edges over many further k-points): 28 s on 16 vCPUs (Intel Xeon).", "Together these used 50 vCPU-minutes.", "Of these, the runs added for a study of the band edges with spin–orbit coupling (methods run: r²SCAN, r²SCAN+SOC) used 24 vCPU-minutes.", "A calculation may also rest on runs that weren't added for it."]}}